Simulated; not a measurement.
{"formula": "YInO3", "space_group": "P6_3cm", "property": "shifts of the vibrations at Γ with pressure", "method": {"name": "harmonic modes at Γ, from force constants by perturbation theory in r²SCAN, in cells with 2% less and more volume, with the shape and atoms relaxed", "program": "The DFT code, with our own scripts for the modes and their slopes", "known_error": "In our tests on 14 insulators without moments, half of 62 measured slopes, all under 10 cm⁻¹ per GPa, were met within 0.4, and nine in ten within 1.1."}, "notes": ["A Grüneisen parameter is −d ln ν/d ln V, and a slope is that times the frequency over the bulk modulus, both at zero pressure and 0 K.", "In our tests, two codes' Grüneisen parameters differed by up to 0.15 for lines above 170 cm⁻¹, and mostly by up to 0.4 for those from 90 to 150, and none under 90 was compared. For a line near 90 cm⁻¹ that pressure softens fast, they were −5.9 and −4.4.", "Polar modes are taken at their transverse frequencies.", "The remaining notes are on the crystal's structure and ground state.", "The gap in r²SCAN is typically 20 to 30% too narrow, by our tests."], "caution": "The crystal's structure or ground state is in some doubt; see the notes after the results.", "structure": {"cell": {"a": 6.288, "c": 12.27}, "sites": [["Y", "2a", 0, 0, 0], ["Y", "4b", "1/3", "2/3", 0.0356], ["In", "6c", 0.3334, 0, 0.2702], ["O", "2a", 0, 0, 0.3022], ["O", "4b", "1/3", "2/3", 0.2422], ["O", "6c", 0.3059, 0, 0.0991], ["O", "6c", 0.3622, 0, 0.4397]], "relaxed_in": "r²SCAN", "starting_structure": "a measured one from the Crystallography Open Database"}, "values": {"highest_mode_slope_cm-1_per_GPa": 5.2, "highest_mode_gruneisen_parameter": 1.29, "least_gruneisen_parameter_of_modes_from_50_cm-1": -0.4, "modes": [{"frequency_cm-1": 76, "symmetry": "E2", "allowed_in": "Raman", "gruneisen_parameter": -0.4, "slope_cm-1_per_GPa": -0.2, "kinetic_energy_and_motion": "In 64%, Y 24%"}, {"frequency_cm-1": 88, "symmetry": "E2", "allowed_in": "Raman", "gruneisen_parameter": 0.0, "slope_cm-1_per_GPa": 0.0, "kinetic_energy_and_motion": "Y 57%, In 28%"}, {"frequency_cm-1": 110, "symmetry": "E1", "allowed_in": "Raman and infrared", "gruneisen_parameter": 0.0, "slope_cm-1_per_GPa": 0.0, "kinetic_energy_and_motion": "In 47%, Y 45%"}, {"frequency_cm-1": 123, "symmetry": "A2", "allowed_in": "neither Raman nor infrared", "gruneisen_parameter": 0.8, "slope_cm-1_per_GPa": 0.6, "kinetic_energy_and_motion": "Y 76%, In 19%"}, {"frequency_cm-1": 133, "symmetry": "B2", "allowed_in": "neither Raman nor infrared", "gruneisen_parameter": 1.2, "slope_cm-1_per_GPa": 1.0, "kinetic_energy_and_motion": "Y 73%, In 23%"}, {"frequency_cm-1": 134, "symmetry": "B1", "allowed_in": "neither Raman nor infrared", "gruneisen_parameter": 1.9, "slope_cm-1_per_GPa": 1.6, "kinetic_energy_and_motion": "Y 91%"}, {"frequency_cm-1": 144, "symmetry": "E2", "allowed_in": "Raman", "gruneisen_parameter": 0.3, "slope_cm-1_per_GPa": 0.2, "kinetic_energy_and_motion": "In 84%"}, {"frequency_cm-1": 145, "symmetry": "E1", "allowed_in": "Raman and infrared", "gruneisen_parameter": 0.1, "slope_cm-1_per_GPa": 0.1, "kinetic_energy_and_motion": "In 89%"}, {"frequency_cm-1": 152, "symmetry": "E2", "allowed_in": "Raman", "gruneisen_parameter": 0.7, "slope_cm-1_per_GPa": 0.6, "kinetic_energy_and_motion": "In 74%, Y 18%"}, {"frequency_cm-1": 153, "symmetry": "E1", "allowed_in": "Raman and infrared", "gruneisen_parameter": 0.8, "slope_cm-1_per_GPa": 0.7, "kinetic_energy_and_motion": "In 69%, Y 23%"}, {"frequency_cm-1": 157, "symmetry": "A1", "allowed_in": "Raman and infrared", "gruneisen_parameter": 2.0, "slope_cm-1_per_GPa": 1.9, "kinetic_energy_and_motion": "Y 95%"}, {"frequency_cm-1": 157, "symmetry": "B2", "allowed_in": "neither Raman nor infrared", "gruneisen_parameter": 1.7, "slope_cm-1_per_GPa": 1.7, "kinetic_energy_and_motion": "In 82%, O 18%"}, {"frequency_cm-1": 189, "symmetry": "B2", "allowed_in": "neither Raman nor infrared", "gruneisen_parameter": 1.54, "slope_cm-1_per_GPa": 1.8, "kinetic_energy_and_motion": "Y 89%"}, {"frequency_cm-1": 190, "symmetry": "B1", "allowed_in": "neither Raman nor infrared", "gruneisen_parameter": 1.42, "slope_cm-1_per_GPa": 1.7, "kinetic_energy_and_motion": "O 52%, In 45%"}, {"frequency_cm-1": 207, "symmetry": "A1", "allowed_in": "Raman and infrared", "gruneisen_parameter": 1.23, "slope_cm-1_per_GPa": 1.6, "kinetic_energy_and_motion": "In 95%"}, {"frequency_cm-1": 214, "symmetry": "E1", "allowed_in": "Raman and infrared", "gruneisen_parameter": 1.9, "slope_cm-1_per_GPa": 2.6, "kinetic_energy_and_motion": "Y 96%"}, {"frequency_cm-1": 214, "symmetry": "A1", "allowed_in": "Raman and infrared", "gruneisen_parameter": 2.35, "slope_cm-1_per_GPa": 3.2, "kinetic_energy_and_motion": "O 70%, Y 25%"}, {"frequency_cm-1": 217, "symmetry": "A2", "allowed_in": "neither Raman nor infrared", "gruneisen_parameter": 1.83, "slope_cm-1_per_GPa": 2.5, "kinetic_energy_and_motion": "In 65%, Y 24%"}, {"frequency_cm-1": 217, "symmetry": "E2", "allowed_in": "Raman", "gruneisen_parameter": 1.89, "slope_cm-1_per_GPa": 2.6, "kinetic_energy_and_motion": "Y 94%"}, {"frequency_cm-1": 222, "symmetry": "B2", "allowed_in": "neither Raman nor infrared", "gruneisen_parameter": 1.91, "slope_cm-1_per_GPa": 2.7, "kinetic_energy_and_motion": "In 64%, Y 22%"}, {"frequency_cm-1": 233, "symmetry": "B1", "allowed_in": "neither Raman nor infrared", "gruneisen_parameter": 2.15, "slope_cm-1_per_GPa": 3.2, "kinetic_energy_and_motion": "In 53%, O 42%"}, {"frequency_cm-1": 233, "symmetry": "E2", "allowed_in": "Raman", "gruneisen_parameter": 1.49, "slope_cm-1_per_GPa": 2.2, "kinetic_energy_and_motion": "Y 78%, In 18%"}, {"frequency_cm-1": 238, "symmetry": "E1", "allowed_in": "Raman and infrared", "gruneisen_parameter": 1.5, "slope_cm-1_per_GPa": 2.3, "kinetic_energy_and_motion": "Y 80%, In 17%"}, {"frequency_cm-1": 248, "symmetry": "A1", "allowed_in": "Raman and infrared", "gruneisen_parameter": 2.23, "slope_cm-1_per_GPa": 3.5, "kinetic_energy_and_motion": "O 56%, Y 33%"}, {"frequency_cm-1": 262, "symmetry": "A2", "allowed_in": "neither Raman nor infrared", "gruneisen_parameter": 1.69, "slope_cm-1_per_GPa": 2.8, "kinetic_energy_and_motion": "O 94%"}, {"frequency_cm-1": 280, "symmetry": "B2", "allowed_in": "neither Raman nor infrared", "gruneisen_parameter": 1.5, "slope_cm-1_per_GPa": 2.7, "kinetic_energy_and_motion": "O 91%"}, {"frequency_cm-1": 286, "symmetry": "E2", "allowed_in": "Raman", "gruneisen_parameter": 1.99, "slope_cm-1_per_GPa": 3.6, "kinetic_energy_and_motion": "O 83%, Y 16%"}, {"frequency_cm-1": 286, "symmetry": "E1", "allowed_in": "Raman and infrared", "gruneisen_parameter": 2.02, "slope_cm-1_per_GPa": 3.7, "kinetic_energy_and_motion": "O 81%, Y 16%"}, {"frequency_cm-1": 318, "symmetry": "E1", "allowed_in": "Raman and infrared", "gruneisen_parameter": 2.0, "slope_cm-1_per_GPa": 4.0, "kinetic_energy_and_motion": "O 95%"}, {"frequency_cm-1": 319, "symmetry": "B2", "allowed_in": "neither Raman nor infrared", "gruneisen_parameter": 1.16, "slope_cm-1_per_GPa": 2.3, "kinetic_energy_and_motion": "O 93%"}, {"frequency_cm-1": 324, "symmetry": "A2", "allowed_in": "neither Raman nor infrared", "gruneisen_parameter": 1.42, "slope_cm-1_per_GPa": 2.9, "kinetic_energy_and_motion": "O 90%"}, {"frequency_cm-1": 326, "symmetry": "E2", "allowed_in": "Raman", "gruneisen_parameter": 1.86, "slope_cm-1_per_GPa": 3.8, "kinetic_energy_and_motion": "O 95%"}, {"frequency_cm-1": 329, "symmetry": "A1", "allowed_in": "Raman and infrared", "gruneisen_parameter": 1.03, "slope_cm-1_per_GPa": 2.1, "kinetic_energy_and_motion": "O 58%, In 36%"}, {"frequency_cm-1": 355, "symmetry": "E2", "allowed_in": "Raman", "gruneisen_parameter": 1.8, "slope_cm-1_per_GPa": 4.0, "kinetic_energy_and_motion": "O 95%"}, {"frequency_cm-1": 361, "symmetry": "E1", "allowed_in": "Raman and infrared", "gruneisen_parameter": 1.53, "slope_cm-1_per_GPa": 3.5, "kinetic_energy_and_motion": "O 98%"}, {"frequency_cm-1": 364, "symmetry": "B1", "allowed_in": "neither Raman nor infrared", "gruneisen_parameter": 1.28, "slope_cm-1_per_GPa": 2.9, "kinetic_energy_and_motion": "O 100%"}, {"frequency_cm-1": 375, "symmetry": "E2", "allowed_in": "Raman", "gruneisen_parameter": 1.43, "slope_cm-1_per_GPa": 3.4, "kinetic_energy_and_motion": "O 97%"}, {"frequency_cm-1": 375, "symmetry": "E1", "allowed_in": "Raman and infrared", "gruneisen_parameter": 1.46, "slope_cm-1_per_GPa": 3.5, "kinetic_energy_and_motion": "O 98%"}, {"frequency_cm-1": 379, "symmetry": "A1", "allowed_in": "Raman and infrared", "gruneisen_parameter": 1.23, "slope_cm-1_per_GPa": 3.0, "kinetic_energy_and_motion": "O 98%"}, {"frequency_cm-1": 408, "symmetry": "B2", "allowed_in": "neither Raman nor infrared", "gruneisen_parameter": 1.15, "slope_cm-1_per_GPa": 3.0, "kinetic_energy_and_motion": "O 90%"}, {"frequency_cm-1": 422, "symmetry": "E2", "allowed_in": "Raman", "gruneisen_parameter": 1.75, "slope_cm-1_per_GPa": 4.7, "kinetic_energy_and_motion": "O 98%; stretches In–O"}, {"frequency_cm-1": 425, "symmetry": "E1", "allowed_in": "Raman and infrared", "gruneisen_parameter": 1.73, "slope_cm-1_per_GPa": 4.7, "kinetic_energy_and_motion": "O 98%; stretches In–O"}, {"frequency_cm-1": 445, "symmetry": "A1", "allowed_in": "Raman and infrared", "gruneisen_parameter": 1.1, "slope_cm-1_per_GPa": 3.1, "kinetic_energy_and_motion": "O 97%"}, {"frequency_cm-1": 476, "symmetry": "B1", "allowed_in": "neither Raman nor infrared", "gruneisen_parameter": 1.11, "slope_cm-1_per_GPa": 3.3, "kinetic_energy_and_motion": "O 99%"}, {"frequency_cm-1": 480, "symmetry": "B2", "allowed_in": "neither Raman nor infrared", "gruneisen_parameter": 1.07, "slope_cm-1_per_GPa": 3.2, "kinetic_energy_and_motion": "O 98%"}, {"frequency_cm-1": 482, "symmetry": "A2", "allowed_in": "neither Raman nor infrared", "gruneisen_parameter": 1.11, "slope_cm-1_per_GPa": 3.4, "kinetic_energy_and_motion": "O 100%"}, {"frequency_cm-1": 483, "symmetry": "E1", "allowed_in": "Raman and infrared", "gruneisen_parameter": 1.87, "slope_cm-1_per_GPa": 5.7, "kinetic_energy_and_motion": "O 92%; stretches In–O"}, {"frequency_cm-1": 487, "symmetry": "E2", "allowed_in": "Raman", "gruneisen_parameter": 1.78, "slope_cm-1_per_GPa": 5.5, "kinetic_energy_and_motion": "O 93%; stretches In–O"}, {"frequency_cm-1": 518, "symmetry": "E2", "allowed_in": "Raman", "gruneisen_parameter": 1.71, "slope_cm-1_per_GPa": 5.6, "kinetic_energy_and_motion": "O 95%; stretches In–O"}, {"frequency_cm-1": 520, "symmetry": "E1", "allowed_in": "Raman and infrared", "gruneisen_parameter": 1.68, "slope_cm-1_per_GPa": 5.5, "kinetic_energy_and_motion": "O 96%; stretches In–O"}, {"frequency_cm-1": 547, "symmetry": "A1", "allowed_in": "Raman and infrared", "gruneisen_parameter": 1.57, "slope_cm-1_per_GPa": 5.4, "kinetic_energy_and_motion": "O 95%; stretches In–O"}, {"frequency_cm-1": 550, "symmetry": "E1", "allowed_in": "Raman and infrared", "gruneisen_parameter": 1.58, "slope_cm-1_per_GPa": 5.5, "kinetic_energy_and_motion": "O 93%; stretches In–O"}, {"frequency_cm-1": 551, "symmetry": "E2", "allowed_in": "Raman", "gruneisen_parameter": 1.58, "slope_cm-1_per_GPa": 5.5, "kinetic_energy_and_motion": "O 93%; stretches In–O"}, {"frequency_cm-1": 597, "symmetry": "E2", "allowed_in": "Raman", "gruneisen_parameter": 1.43, "slope_cm-1_per_GPa": 5.4, "kinetic_energy_and_motion": "O 100%; stretches In–O"}, {"frequency_cm-1": 598, "symmetry": "E1", "allowed_in": "Raman and infrared", "gruneisen_parameter": 1.43, "slope_cm-1_per_GPa": 5.4, "kinetic_energy_and_motion": "O 100%; stretches In–O"}, {"frequency_cm-1": 605, "symmetry": "A1", "allowed_in": "Raman and infrared", "gruneisen_parameter": 1.27, "slope_cm-1_per_GPa": 4.9, "kinetic_energy_and_motion": "O 100%; stretches In–O"}, {"frequency_cm-1": 621, "symmetry": "B2", "allowed_in": "neither Raman nor infrared", "gruneisen_parameter": 1.27, "slope_cm-1_per_GPa": 5.0, "kinetic_energy_and_motion": "O 92%; stretches In–O"}, {"frequency_cm-1": 640, "symmetry": "B2", "allowed_in": "neither Raman nor infrared", "gruneisen_parameter": 1.29, "slope_cm-1_per_GPa": 5.2, "kinetic_energy_and_motion": "O 90%; stretches In–O"}], "bulk_modulus_GPa": 158, "percent_change_of_axes_for_1_percent_of_volume": {"a": 0.36, "c": 0.27}}, "ground_state": {"method": "r²SCAN", "program": "dft", "energy_above_hull_meV_per_atom": 4, "magnetic_order": "none"}, "notes_on_the_results": {"notes": ["A separate calculation of its harmonic spectrum, by frozen waves, found no imaginary mode at its own wavevectors.", "The remaining notes are on the crystal's structure and ground state.", "Learned potentials relaxed some other structures of this formula and put them higher, and DFT didn't calculate them, so one may still be lower."]}, "run_times": {"this_property": ["r²SCAN relaxation in a fixed cell (30 atoms, 108 k-points, 1 step): 34 s on 4 vCPUs (Intel Xeon 6975P-C).", "r²SCAN relaxation in a fixed cell, 4 runs (30 atoms, 108 k-points): from 20 s (2 steps) to 45 s (4 steps) on 16 vCPUs (AMD EPYC), summing to 1.9 min.", "r²SCAN DFPT Γ-point phonons with their ground state, 3 runs (30 atoms, 75 k-points): 2.4 to 2.8 min each on 16 vCPUs (AMD EPYC), summing to 7.7 min.", "Together these used 2.6 vCPU-hours."]}}